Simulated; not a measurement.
{"formula": "K2ScGaF6", "space_group": "Fm-3m", "property": "spin–orbit splittings at the band edges", "method": {"name": "r²SCAN with spin–orbit coupling", "program": "dft", "known_error": "In our tests on 11 semiconductors with no atom heavier than tellurium, r²SCAN's split-off energies were typically 5% under the measured ones (in Carrier and Wei, arXiv:cond-mat/0403409), while its gaps are usually too narrow, and its spin splittings have had only one test against measurement (Sakano et al., arXiv:1205.3005)."}, "notes": ["The bands, and so the gap, were made self-consistent with spin–orbit coupling, with no atom moved.", "The crystal has an inversion, which with time reversal keeps every level twofold, so no band's spins are split.", "The remaining notes are on the crystal's structure and ground state.", "The gap of a halide in r²SCAN is typically 25 to 35% too narrow, by our tests."], "values": {"r²SCAN_gap_without_the_coupling_eV": 4.25, "r²SCAN_gap_with_the_coupling_eV": 4.25, "valence_top_at": "L", "conduction_bottom_at": "L", "valence_spin_splitting_meV": 0, "valence_spin_splitting_coefficient_α_eV_Å": 0, "conduction_spin_splitting_meV": 0, "conduction_spin_splitting_coefficient_α_eV_Å": 0}, "structure": {"cell": {"a": 8.871}, "sites": [["K", "8c", 0.25, 0.25, 0.25], ["Ga", "4a", 0, 0, 0], ["Sc", "4b", 0.5, 0.5, 0.5], ["F", "24e", 0.2738, 0, 0]], "relaxed_in": "r²SCAN", "starting_structure": "a guess, made by putting other elements into a known structure and scaling its cell"}, "ground_state": {"method": "r²SCAN", "program": "dft", "energy_above_hull_meV_per_atom": 166, "magnetic_order": "none"}, "notes_on_the_results": {"notes": ["Without the coupling, the conduction edge at L has three levels within 268 meV. With it, the second pair of levels there lies 270 meV higher than the first, and the third 271 meV higher. The closest fit to one threefold level has a split-off energy of 1.5 meV. That doesn't count as a value, since unrelated levels can fit so small an energy by chance.", "Without the coupling, the valence edge isn't a threefold level that lies clear of the other bands, so it gets no split-off energy."]}, "run_times": {"this_property": ["r²SCAN+SOC single point with band energies (10 atoms, 4×4×4 k-mesh, with a search for the band edges over many further k-points): 6 s on 16 vCPUs (Intel Xeon)."]}}